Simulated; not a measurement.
{"formula": "Mn2PtS6", "space_group": "C2/m", "property": "one free layer's structure and bands, and the energy to peel it off the crystal", "method": {"name": "r²SCAN+rVV10, with HSE06 for the gap that is marked so", "program": "dft", "known_error": "Layers with moments or a Hubbard U are all but untested against measurement, and in our tests of r²SCAN+rVV10 on others its exfoliation energies lay within the wide scatter of measurements for three crystals and 35% under the one measurement for a fourth, the gaps of 11 monolayers were on average a fifth narrower than tunnelling spectra give on a substrate (which itself narrows them), and the ionisation energies of three dichalcogenides were within 0.15 eV of the usual values on a substrate, so that with the narrow gaps their affinities came out 0.4 to 0.6 eV too large, while wide-gap BN's ionisation energy was 1.5 eV too small. Those tests were all without HSE06."}, "notes": ["Those differ slightly, which adds to the error of any difference between the runs, and can by itself fail a check.", "The gap is called direct or indirect in the zone of the layer's magnetic cell.", "X lies along the layer's a, and Y along its b.", "The layer's other figures leave out spin–orbit coupling.", "The free layer keeps the order of spins that it has within the crystal, and no other was tried.", "The shortest contact between the crystal's layers is S–S.", "The layer was relaxed with about 14 Å of vacuum between its images, keeping its symmetry, and wasn't tested for distortions or unstable vibrations. Its cell is converged to about 0.3% by its stress, with any steps made between relaxations in fixed cells.", "The space group and the ground state are the bulk crystal's, as are the sizes of the errors in the later notes, though their warnings about the method hold for the layer too.", "The remaining notes are on the crystal's structure and ground state.", "Without a U, the gap in r²SCAN+rVV10 of a compound with moments on an open d shell can be several times too narrow.", "r²SCAN+rVV10 can choose the wrong magnetic order, or give one to a crystal that really has none."], "caution": "Some of these results are doubtful; see the notes after them.", "values": {"exfoliation_energy_meV_per_Å2": 19.1, "exfoliation_energy_meV_per_atom": 64, "exfoliation_energy_from_a_better_stacking_meV_per_Å2": 19.7, "layer_band_gap_eV": 1.09, "layer_gap_is_direct": null, "layer_least_direct_gap_eV": 1.09, "layer_least_direct_gap_at": "Γ", "layer_band_gap_hse06_eV": 1.35, "layer_band_gap_with_spin_orbit_eV": 1.05, "layer_ionisation_energy_eV": 6.29, "layer_electron_affinity_eV": 5.2, "layer_magnetic_order": "antiferromagnetic", "layer_thickness_between_outermost_nuclei_Å": 2.61, "layer_strain_when_freed_percent": {"least": -0.2, "greatest": -0.1}, "layer_spacing_in_the_crystal_Å": 5.69, "shortest_contact_between_layers_Å": 3.62}, "structure": {"free_layer": {"layer_group_in_its_standard_setting": "c2/m11", "cell": {"a": 3.416, "b": 17.641, "gamma": 90.0}, "columns": ["element", "x", "y", "height_Å", "moment_within_its_sphere_μB"], "atoms": [["Mn", 0.0, 0.8319, -0.013, 3.02], ["Mn", 0.5, 0.3319, -0.013, -3.02], ["Mn", 0.0, 0.1681, 0.013, -3.01], ["Mn", 0.5, 0.6681, 0.013, 3.01], ["Pt", 0.0, 0.5, 0.0, 0.0], ["Pt", 0.5, 0.0, 0.0, 0.0], ["S", 0.0, 0.3868, -1.306, 0.09], ["S", 0.5, 0.8868, -1.306, -0.09], ["S", 0.0, 0.0579, -1.296, 0.06], ["S", 0.0, 0.7213, -1.296, -0.1], ["S", 0.5, 0.2213, -1.296, 0.1], ["S", 0.5, 0.5579, -1.296, -0.06], ["S", 0.0, 0.2787, 1.296, 0.1], ["S", 0.0, 0.9421, 1.296, -0.06], ["S", 0.5, 0.4421, 1.296, 0.06], ["S", 0.5, 0.7787, 1.296, -0.1], ["S", 0.0, 0.6132, 1.306, -0.09], ["S", 0.5, 0.1132, 1.306, 0.09]], "relaxed_in": "r²SCAN+rVV10"}, "bulk_crystal": {"cell": {"a": 15.04, "b": 3.42, "c": 6.907, "beta": 104.62}, "sites": [["Mn", "4i", 0.3313, 0, 0.6645], ["Pt", "2a", 0, 0, 0], ["S", "4i", 0.1639, 0, 0.0993], ["S", "4i", 0.1709, 0, 0.5698], ["S", "4i", 0.4925, 0, 0.7578]], "relaxed_in": "r²SCAN+rVV10", "starting_structure": "a calculated one from the Alexandria database"}}, "ground_state": {"method": "r²SCAN+rVV10", "program": "dft", "energy_above_hull_meV_per_atom": 20, "magnetic_order": "antiferromagnetic"}, "notes_on_the_results": {"notes": ["By an estimate from runs of rigid layers, the crystal would gain 0.6 meV/Å² by sliding its layers to another stacking.", "The layer's gap comes out indirect, with its valence top at Γ and its conduction bottom at Y, but by under 0.1 eV, too little for the method to settle.", "In HSE06, by the DFT code, at the same positions and without spin–orbit coupling, the layer's gap is 1.35 eV. The crystal's gap in HSE06 is 1.09 eV.", "In the DFT code's r²SCAN+rVV10, the layer's gap is 1.05 eV with spin–orbit coupling and 1.09 eV without. The run with the coupling was started with the spins along the layer's normal.", "The cell given is the layer's magnetic one, with 2 times the area of its chemical cell."]}, "run_times": {"this_property": ["r²SCAN+rVV10 single point, 10 runs (18 atoms, spin-polarised): from 14 s (14 k-points, cell with vacuum) to 25 s (126 k-points) on 16 vCPUs (AMD EPYC), summing to 3.4 min.", "r²SCAN+rVV10 relaxation in a fixed cell, 4 runs (18 atoms, 18 k-points, spin-polarised, cell with vacuum): from 18 s (3 steps) to 21 s (4 steps) on 16 vCPUs (AMD EPYC), summing to 77 s.", "r²SCAN+rVV10 single point with band energies, 7 runs (18 atoms, spin-polarised): from 23 s (6 k-points, bands at 13 k-points) to 53 s (14 k-points, bands at 46 k-points, cell with vacuum) on 16 vCPUs (AMD EPYC), summing to 3.9 min.", "HSE06 single point with band energies (18 atoms, 6 k-points, bands at 6 k-points, spin-polarised): 92 s on 32 vCPUs (AMD EPYC).", "HSE06 single point with band energies (18 atoms, 24 k-points, bands at 6 k-points, spin-polarised): 70 s on 16 vCPUs (AMD EPYC).", "PBEsol+U single point, 7 runs (18 atoms, spin-polarised): from 9 s to 15 s (both of those: 10 k-points) on 4 vCPUs (AMD EPYC), summing to 86 s.", "HSE06 single point (18 atoms, 6 k-points, spin-polarised): 4.9 min on 32 vCPUs (AMD EPYC).", "PBEsol+U search for the lowest filling of the orbitals (18 atoms, 10 k-points, spin-polarised, light settings): 9 s on 4 vCPUs (AMD EPYC).", "HSE06 single point with band energies (18 atoms, 24 k-points, bands at 6 k-points, spin-polarised): 5.9 min on 16 vCPUs (AMD EPYC).", "r²SCAN+rVV10+SOC single point with band energies (18 atoms, 6 k-points, bands at 13 k-points): 3.6 min on 16 vCPUs (AMD EPYC).", "Together these used 8.7 vCPU-hours."]}}